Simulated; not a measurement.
{"formula": "LiZr2(PO4)3", "space_group": "P2_1/c", "property": "Bader charges", "method": {"name": "r²SCAN, with Bader's analysis of the density", "program": "our DFT code", "known_error": "In our tests on over 100 crystals, our DFT code's and VASP's mean charges of an element differed by 0.01 e in the median, and by about 0.3 e at most, in perchlorates, where our DFT code's match a calculation with all the electrons."}, "notes": ["Sites are numbered by element in the order of the structure's list, and are given only where an element's atoms differ by 0.05 e or more.", "A Bader charge is not an oxidation state: in a salt it's usually smaller, and in an alloy it also counts how the atoms share the space.", "Our own script averages the atoms' charges, and gives any maximum of the density on a bond between two like atoms of a non-metal or metalloid to those atoms.", "The remaining notes are on the crystal's structure and ground state.", "The gap in r²SCAN is typically 20 to 30% too narrow, by our tests."], "structure": {"cell": {"a": 8.859, "b": 8.975, "c": 15.15, "beta": 124.95}, "sites": [["Li", "4e", 0.0307, 0.2239, 0.322], ["Zr", "4e", 0.144, 0.5455, 0.3896], ["Zr", "4e", 0.3711, 0.5255, 0.122], ["P", "4e", 0.0305, 0.0995, 0.6452], ["P", "4e", 0.2435, 0.6228, 0.6467], ["P", "4e", 0.453, 0.2493, 0.9881], ["O", "4e", -0.0006, 0.2475, 0.1803], ["O", "4e", 0.0571, 0.52, 0.2269], ["O", "4e", 0.0823, 0.5963, 0.6573], ["O", "4e", 0.1395, 0.5577, 0.9647], ["O", "4e", 0.1784, 0.5841, 0.5309], ["O", "4e", 0.202, 0.1062, 0.6451], ["O", "4e", 0.2668, 0.1656, 0.9206], ["O", "4e", 0.294, 0.7125, 0.1691], ["O", "4e", 0.3907, 0.6376, 0.4432], ["O", "4e", 0.4048, 0.5224, 0.7247], ["O", "4e", 0.4443, 0.1445, 0.5632], ["O", "4e", 0.4822, 0.1694, 0.4109]], "relaxed_in": "r²SCAN", "starting_structure": "a measured one from the Crystallography Open Database"}, "values": {"mean_charges_e": {"Li": 0.91, "Zr": 2.82, "P": 3.91, "O": -1.52}, "charges_of_unlike_sites_e": {"O1": -1.54, "O2": -1.55, "O3": -1.55, "O4": -1.54, "O5": -1.5, "O6": -1.51, "O7": -1.54, "O8": -1.52, "O9": -1.5, "O10": -1.51, "O11": -1.51, "O12": -1.52}, "mean_basin_volumes_Å3": {"Li": 3.4, "Zr": 10.1, "P": 2.8, "O": 17.2}}, "ground_state": {"method": "r²SCAN", "program": "our DFT code", "energy_above_hull_meV_per_atom": 0, "magnetic_order": "none"}, "notes_on_the_results": {"notes": ["The basins leave out 3% of the cell, where the density is under 0.001 electrons per bohr³."]}, "run_times": {"this_property": ["Our DFT code, r²SCAN single point with Bader charges (72 atoms, 36 k-points): 68 s on 16 vCPUs (AMD EPYC)."]}}